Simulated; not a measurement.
{"formula": "C5H12CuIN2S", "space_group": "P-1", "property": "relaxed structure and formation energy", "method": {"name": "r²SCAN+rVV10", "program": "dft", "known_error": "On molecular and organic crystals with hydrogen in our tests, none with a Hubbard U, it put 14 formation energies 0.1 eV per atom below their measured enthalpies, and made volumes 5% too small, on average. Its competing phases and elements may have used any of our builds. Put on one zero, their energies agreed within 0.13 meV per atom in nine of ten, but about one magnetic run in fifty ended in another state."}, "notes": ["The values with spin–orbit coupling rest on a further run, with no atom moved. All the others leave it out.", "The hull is built from a list of measured and predicted phases of these elements, in the same method. Most of those were relaxed by a learned potential and then loosely by DFT, which in a few left the potential's cell as it was.", "In our tests the cohesive energies of 22 transition metals missed by 0.4 eV per atom on average, and a compound carries its elements' errors in proportion.", "The formation energy leaves out zero-point energy, which matters with so much hydrogen.", "An organic compound can lie far above the hull and still keep, since its bonds change only over high barriers.", "The groups are judged by their atoms' distances, and leave out bonds to metals.", "A label such as N1 counts that element's sites, in the structure's order.", "Our list of phases has no other structure of this formula, so none was compared.", "r²SCAN binds monovalent Cu in halides too weakly against divalent Cu and the metal, by 0.3 to 0.5 eV for each Cu atom in our tests against measurement. So it makes the real CuCl, CuBr and CuI unstable, and halides with less Cu too stable.", "r²SCAN+rVV10 puts Cu's and Ag's filled d levels too high, so such a compound's gap is typically 0.6 to 1.1 eV too narrow, and can close."], "structure": {"cell": {"a": 5.83, "b": 7.522, "c": 11.265, "alpha": 103.64, "beta": 94.93, "gamma": 89.76}, "sites": [["N", "2i", 0.0206, 0.3124, 0.1802], ["N", "2i", 0.1046, 0.202, 0.5711], ["H", "2i", 0.0109, 0.9691, 0.8256], ["H", "2i", 0.029, 0.4075, 0.8147], ["H", "2i", 0.059, 0.253, -0.0095], ["H", "2i", 0.0612, 0.379, 0.3735], ["H", "2i", 0.2311, 0.83, 0.7531], ["H", "2i", 0.2309, 0.8801, 0.9165], ["H", "2i", 0.2406, 0.5106, 0.7469], ["H", "2i", 0.2408, 0.5622, 0.9104], ["H", "2i", 0.272, 0.4065, 0.0848], ["H", "2i", 0.2805, 0.167, 0.0811], ["H", "2i", 0.2794, 0.47, 0.3017], ["H", "2i", 0.2734, 0.2305, 0.3], ["Cu", "2i", 0.4057, 0.1072, 0.5978], ["C", "2i", 0.0879, 0.7918, 0.467], ["C", "2i", 0.1242, 0.8548, 0.8297], ["C", "2i", 0.1342, 0.5299, 0.8236], ["C", "2i", 0.1697, 0.2824, 0.076], ["C", "2i", 0.1705, 0.3511, 0.298], ["S", "2i", 0.3565, 0.7817, 0.5235], ["I", "2i", 0.4166, 0.8146, 0.1743]], "relaxed_in": "r²SCAN+rVV10", "before_relaxation": {"source": "a measured one from the Crystallography Open Database", "space_group": "P-1", "cell": {"a": 5.931, "b": 7.71, "c": 11.488, "alpha": 101.67, "beta": 95.65, "gamma": 90.59}, "sites": [["N", "2i", 0.0289, 0.3058, 0.1857], ["N", "2i", 0.0907, 0.1992, 0.5774], ["H", "2i", 0.0121, 0.9568, 0.8182], ["H", "2i", 0.0352, 0.4365, 0.8127], ["H", "2i", 0.0663, 0.2595, 0.0087], ["H", "2i", 0.1007, 0.358, 0.3659], ["H", "2i", 0.2001, 0.8437, 0.7548], ["H", "2i", 0.2083, 0.8832, 0.8945], ["H", "2i", 0.2132, 0.5283, 0.7508], ["H", "2i", 0.2229, 0.5661, 0.8906], ["H", "2i", 0.2559, 0.3879, 0.0859], ["H", "2i", 0.2636, 0.184, 0.0832], ["H", "2i", 0.2768, 0.4473, 0.3015], ["H", "2i", 0.2844, 0.2436, 0.2996], ["Cu", "2i", 0.4039, 0.1359, 0.6139], ["C", "2i", 0.0953, 0.7971, 0.46], ["C", "2i", 0.1104, 0.8592, 0.821], ["C", "2i", 0.1242, 0.5428, 0.8174], ["C", "2i", 0.1659, 0.2822, 0.0816], ["C", "2i", 0.1868, 0.3419, 0.2982], ["S", "2i", 0.3598, 0.7876, 0.5202], ["I", "2i", 0.4237, 0.8046, 0.1662]]}}, "values": {"formation_energy_eV_per_atom": -0.146, "energy_above_hull_meV_per_atom": 159, "cohesive_energy_eV_per_atom": 4.0, "band_gap_eV": 3.14, "gap_is_direct": false, "least_direct_gap_eV": 3.29, "density_g_per_cm3": 2.24, "volume_Å3_per_atom": 10.87, "magnetic_order": "none", "formation_energy_with_spin_orbit_eV_per_atom": -0.144, "band_gap_with_spin_orbit_eV": 3.13, "least_direct_gap_with_spin_orbit_eV": 3.27, "covalent_groups_of_non_metals_per_formula_unit": {"C4H12N": 1, "CNS": 1}, "dimensions_of_bonding": 1, "is_polar": false, "nearest_neighbours_Å": {"H–C": 1.09, "N–C": 1.17, "C–S": 1.65, "N–Cu": 1.92, "Cu–I": 2.62}, "neighbours": {"N1": "4 C at 1.49 Å", "N2": "1 C at 1.17 Å and 1 Cu at 1.92 Å (C–N–Cu 160°)", "H1, H2, H3, H4, H5, H6, H7, H8, H9, H10, H11 and H12": "1 C at 1.09 Å", "Cu": "1 N at 1.92 Å, 2 S at 2.32 and 2.40 Å, 1 I at 2.62 Å and 1 Cu at 2.72 Å [CuNS₂I tetrahedron, angles 104 to 115°]", "C1": "1 N at 1.17 Å and 1 S at 1.65 Å (N–C–S 179°)", "C2, C3, C4 and C5": "3 H at 1.09 Å and 1 N at 1.49 Å", "S": "1 C at 1.65 Å and 2 Cu at 2.32 and 2.40 Å", "I": "1 Cu at 2.62 Å"}, "lowest_mixture_of_other_formulas": [{"formula": "NH4I", "space_group": "P4/nmm", "share_of_atoms": 0.273, "formation_energy_eV_per_atom": -0.499, "structure_is_from": "the Materials Project"}, {"formula": "CH4", "space_group": "I-43m", "share_of_atoms": 0.246, "formation_energy_eV_per_atom": -0.258, "structure_is_from": "the Materials Project"}, {"formula": "C", "share_of_atoms": 0.178}, {"formula": "(NH4)2S", "space_group": "Fm-3m", "share_of_atoms": 0.167, "formation_energy_eV_per_atom": -0.377, "structure_is_from": "OQMD"}, {"formula": "Cu3S2", "space_group": "P-42_1m", "share_of_atoms": 0.076, "formation_energy_eV_per_atom": -0.267, "structure_is_by_analogy": true}, {"formula": "NH3", "space_group": "P2_13", "share_of_atoms": 0.061, "formation_energy_eV_per_atom": -0.365, "structure_is_from": "the Materials Project"}], "energy_above_that_mixture_meV_per_atom": 159}, "measured": ["Measured at an unlisted temperature: a = 5.931 Å, b = 7.710 Å, c = 11.488 Å, α = 101.67°, β = 95.65° and γ = 90.59° (Liu et al., CrystEngComm, 2009; COD 7200984). The relaxed volume is 6.5% smaller. In the measured cell, the relaxed fractional coordinates put every atom within 0.30 Å of its measured place. One C atom's nearest N in the measured crystal lies at 1.15 Å, and in the relaxed one those two lie 1.17 Å apart. Either the calculation or the measurement may be at fault, since published coordinates are often much less sure than the cell.", "Measured: volume 11.63 Å³/atom (293 K, diffraction)."], "notes_on_the_results": {"notes": ["DFT reaches this structure both by itself and after a learned potential has taken the relaxation's first steps. No distortion of lower symmetry was looked for, except any that an order of spins or orbitals brings, so the crystal may be unstable against one.", "Its volume ends 7% smaller than in the measured structure from which it began. The calculation leaves out thermal and zero-point expansion.", "Through its 1 N, 2 S and 1 I, Cu shares an edge with 1 Cu. That count leaves out C.", "The strongest bonds, judged by their lengths, form chains and separate C₄H₁₂N groups, and the shortest contact between those is H–H at 2.48 Å. That joins two of one kind of part, and not parts of different kinds. Between atoms other than H it is N–C at 3.29 Å.", "The formation energy is relative to N₂ molecules, H₂ molecules, fcc Cu, graphite, orthorhombic S₈ and solid I₂.", "The relaxed crystal is itself among the listed phases, and the Materials Project or the COD lists a sample in its space group.", "No moments survive from a start with parallel spins.", "The band gap is indirect, from the zone-boundary point k = (0.5, 0, 0) to Γ. The least direct gap lies at the zone-boundary point k = (0.5, 0, −0.5). Here k is in the reciprocal axes of the conventional cell."]}, "run_times": {"relaxation_and_ground_state": ["The learned potential PET-MAD, first guess at the structure, which DFT may not use (44 atoms): 18 s on 4 vCPUs (Intel Xeon).", "r²SCAN+rVV10 single point, 3 runs (44 atoms): from 7 s (18 k-points) to 16 s (24 k-points, spin-polarised) on 16 vCPUs (AMD EPYC), summing to 35 s.", "r²SCAN+rVV10 relaxation, 4 runs (44 atoms): from 15 s (18 k-points, 7 steps) to 19 s (24 k-points, 9 steps) on 16 vCPUs (AMD EPYC), summing to 68 s.", "r²SCAN+rVV10 single point with band energies, 2 runs (44 atoms, 24 k-points): 11 s (bands at 36 k-points) and 20 s (bands at 110 k-points) on 16 vCPUs (AMD EPYC).", "r²SCAN+rVV10+SOC single point with band energies (44 atoms, 18 k-points, bands at 11 k-points): 23 s on 16 vCPUs (AMD EPYC).", "Together these used 43 vCPU-minutes."]}}